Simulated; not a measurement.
{"formula": "C4H7ClN2Na2O4S", "space_group": "Imma", "property": "effective masses", "method": {"name": "r²SCAN+rVV10 without spin–orbit coupling or phonons, as the bare bands' conductivity masses, averaged over each edge's carriers at 300 K", "program": "The DFT code and BoltzTraP2 26.3.1", "known_error": "We have no test on bands as narrow as its holes', whose masses depend strongly on the functional, and whose real carriers often hop as small polarons, while in our tests the electrons' masses of 12 semiconductors were 8% off HSE06's."}, "notes": ["A carrier's mass is the harmonic mean over directions.", "The distance to the next band is the least at one k-point, among the states within 0.1 eV of the edge.", "Values are capped at 50 mₑ. A heavier mass is only rough, and the interpolation's noise can make it far too light.", "Coordinates of k are in the reciprocal axes of the conventional cell.", "The remaining notes are on the crystal's structure and ground state.", "The gap in r²SCAN+rVV10 is typically 20 to 30% too narrow, by our tests."], "structure": {"cell": {"a": 6.419, "b": 16.696, "c": 8.745}, "sites": [["Na", "8g", 0.25, 0.0061, 0.25], ["C", "4e", 0, 0.25, 0.0371], ["C", "4e", 0, 0.25, 0.3585], ["C", "8h", 0, 0.1773, 0.279], ["O", "8h", 0, 0.0812, 0.6475], ["O", "8h", 0, 0.1078, 0.3363], ["N", "8h", 0, 0.1816, 0.1198], ["H", "4e", 0, 0.25, 0.4821], ["H", "8h", 0, 0.0964, 0.539], ["H", "8h", 0, 0.1307, 0.7064], ["H", "8h", 0, 0.1284, 0.0616], ["S", "4e", 0, 0.25, 0.8459], ["Cl", "4a", 0, 0, 0]], "relaxed_in": "r²SCAN+rVV10", "starting_structure": "a measured one from the Crystallography Open Database"}, "values": {"electron_mass_mₑ": 2.3, "electron_masses_by_direction_mₑ": {"along c": 1.1, "along a": 2.5, "along b": "over 50"}, "electron_density_of_states_mass_mₑ": 4.0, "effective_density_of_conduction_states_at_300_K_per_cm3": 2e+20, "conduction_bottom_at": "zone-boundary point k = (0, 1, 0)", "distance_to_the_next_conduction_band_eV": 0.4, "hole_mass_mₑ": 3.4, "hole_masses_by_direction_mₑ": {"along a": 1.4, "along c": 6.7, "along b": "over 50"}, "hole_density_of_states_mass_mₑ": 5.4, "effective_density_of_valence_states_at_300_K_per_cm3": 3.1e+20, "valence_top_at": "zone-boundary point k = (0, 1, 0)", "distance_to_the_next_valence_band_eV": 0.37}, "ground_state": {"method": "r²SCAN+rVV10", "program": "dft", "energy_above_hull_meV_per_atom": 73, "magnetic_order": "none"}, "notes_on_the_results": {"notes": ["Electrons, whose edge lies at the zone-boundary point k = (0, 1, 0): 1.08 mₑ along c, 2.52 along a and 2500 along b, with a harmonic mean of 2.28. Their density-of-states mass, with all bands and valleys, is 3.95 mₑ. At the edge's own wavevector, the next band lies 0.49 eV higher. Among the states within 0.1 eV of the edge, that vertical distance falls to about 0.40 eV.", "Holes, whose edge lies at the zone-boundary point k = (0, 1, 0): 1.35 mₑ along a, 6.74 along c and 9200 along b, with a harmonic mean of 3.38. Their density-of-states mass, with all bands and valleys, is 5.36 mₑ. At the edge's own wavevector, the next band lies 0.57 eV lower. Among the states within 0.1 eV of the edge, that vertical distance falls to about 0.37 eV."]}, "run_times": {"this_property": ["r²SCAN+rVV10 single point with band energies, 6 runs (42 atoms, 24 k-points): from 6 s (bands at 1 k-point) to 40 s (bands at 320 k-points) on 16 vCPUs (AMD EPYC), summing to 2.5 min.", "BoltzTraP2, band interpolation and Boltzmann transport (42 atoms, 4 bands, 415 irreducible k-points): 4 s on 4 vCPUs (AMD EPYC).", "Together these used 40 vCPU-minutes."]}}